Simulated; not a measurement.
{"formula": "La2Cu3AuGe4", "space_group": "P-4m2", "property": "Bader charges", "method": {"name": "r²SCAN, with Bader's analysis of the density", "program": "our DFT code", "known_error": "In our tests on over 100 crystals, our DFT code's and VASP's mean charges of an element differed by 0.01 e in the median, and by about 0.3 e at most, in perchlorates, where our DFT code's match a calculation with all the electrons."}, "notes": ["Sites are numbered by element in the order of the structure's list, and are given only where an element's atoms differ by 0.05 e or more.", "A Bader charge is not an oxidation state: in a salt it's usually smaller, and in an alloy it also counts how the atoms share the space.", "Our own script averages the atoms' charges, and gives any maximum of the density on a bond between two like atoms of a non-metal or metalloid to those atoms.", "Electrons between the atoms, as in an electride, count as an atom's unless the density has a maximum there.", "The values leave out spin–orbit coupling."], "structure": {"cell": {"a": 4.323, "c": 10.061}, "sites": [["La", "2g", 0, 0.5, 0.2549], ["Cu", "1a", 0, 0, 0], ["Cu", "2g", 0, 0.5, 0.6208], ["Au", "1b", 0.5, 0.5, 0], ["Ge", "1c", 0.5, 0.5, 0.5], ["Ge", "1d", 0, 0, 0.5], ["Ge", "2g", 0, 0.5, 0.8613]], "relaxed_in": "r²SCAN", "starting_structure": "a calculated one from the Alexandria database"}, "values": {"mean_charges_e": {"La": 1.56, "Cu": -0.23, "Au": -0.88, "Ge": -0.39}, "charges_of_unlike_sites_e": {"Cu1": -0.07, "Cu2": -0.32}, "mean_basin_volumes_Å3": {"La": 21.6, "Cu": 14.9, "Au": 22.6, "Ge": 19.4}}, "ground_state": {"method": "r²SCAN", "program": "our DFT code", "energy_above_hull_meV_per_atom": 25, "magnetic_order": "none"}, "run_times": {"this_property": ["Our DFT code, r²SCAN single point with Bader charges (10 atoms, 486 k-points): 48 s on 4 vCPUs (AMD EPYC)."]}}